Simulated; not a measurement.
{"series": "Ta on Al's site in different crystals, at a charge of +2, as a scatterer of heat", "what_changes": "the host, in order of its own conductivity", "about": "These values are gathered from the members' own records, and the series may have further members that aren't given here. A pair of members is compared in the methods that have both. The methods disagree on it if two put it in opposite orders, each by more than any stated margin, and it's otherwise too close to tell if one is within that margin. Signs are counted likewise. A percentage is null where the mean size is within the margin. Agreement between methods doesn't show that they're right.", "quantities": [{"quantity": "the thermal resistivity that 1e20 defects per cm³ add at 300 K, in m K/kW", "methods_and_checks": ["Each value is from VASP's force constants in that method, our T-matrix for one defect, and phono3py's Boltzmann equation, with our own sum over the three lowest branches. HSE06 and PBEsol take part of their force constants from r²SCAN, so the three aren't independent. Scattering by free carriers is left out, and for dopants that give them the measured added resistivity is typically four times r²SCAN's. For other impurities r²SCAN's is typically off by a factor of 1.6, either way. Both missed our pass mark of 1.5. Defects nearly always lower the conductivity, so the tally of signs says little here."], "members": [{"member": "Al2O3", "r²SCAN": 13.8, "HSE06": 14.1, "PBEsol": 14.4}, {"member": "AlAs", "r²SCAN": 29.1, "HSE06": 30.4, "PBEsol": 33.3}, {"member": "AlP", "r²SCAN": 20.2, "HSE06": 20.5, "PBEsol": 22.9}, {"member": "AlN", "r²SCAN": 7.02, "HSE06": 7.13, "PBEsol": 7.59}], "agreement": {"all methods": {"on_each_member's_sign": {"agree": 4, "disagree": 0}, "on_each_pair's_order": {"agree": 6, "disagree": 0}}, "HSE06 against r²SCAN": {"on_each_member's_sign": {"agree": 4, "disagree": 0}, "on_each_pair's_order": {"agree": 6, "disagree": 0}, "mean_difference": 0.502, "mean_absolute_difference_as_percent_of_the_mean_size": 2.9, "mean_absolute_difference_in_changes_between_members_as_percent_of_their_mean_size": 4.9}, "PBEsol against r²SCAN": {"on_each_member's_sign": {"agree": 4, "disagree": 0}, "on_each_pair's_order": {"agree": 6, "disagree": 0}, "mean_difference": 2.02, "mean_absolute_difference_as_percent_of_the_mean_size": 11.5, "mean_absolute_difference_in_changes_between_members_as_percent_of_their_mean_size": 17.9}}}, {"quantity": "the fall in the conductivity, as a mean over directions, at 300 K with 1e20 defects per cm³, in per cent", "methods_and_checks": ["Each value is from VASP's force constants in that method, our T-matrix for one defect, and phono3py's Boltzmann equation, with our own sum over the three lowest branches. HSE06 and PBEsol take part of their force constants from r²SCAN, so the three aren't independent. Scattering by free carriers is left out, and for dopants that give them the measured added resistivity is typically four times r²SCAN's. For other impurities r²SCAN's is typically off by a factor of 1.6, either way. Both missed our pass mark of 1.5. Defects nearly always lower the conductivity, so the tally of signs says little here."], "members": [{"member": "Al2O3", "r²SCAN": 34.9, "HSE06": 34.1, "PBEsol": 34.1}, {"member": "AlAs", "r²SCAN": 74.4, "HSE06": 75.2, "PBEsol": 70.2}, {"member": "AlP", "r²SCAN": 68.4, "HSE06": 68.7, "PBEsol": 65.9}, {"member": "AlN", "r²SCAN": 70.4, "HSE06": 70.4, "PBEsol": 70.0}], "agreement": {"margin": 1.0, "all methods": {"on_each_member's_sign": {"agree": 4, "disagree": 0}, "on_each_pair's_order": {"agree": 5, "disagree": 0, "too_close_to_tell": 1}}, "HSE06 against r²SCAN": {"on_each_member's_sign": {"agree": 4, "disagree": 0}, "on_each_pair's_order": {"agree": 6, "disagree": 0}, "mean_difference": 0.075, "mean_absolute_difference_as_percent_of_the_mean_size": 0.8, "mean_absolute_difference_in_changes_between_members_as_percent_of_their_mean_size": 4.2}, "PBEsol against r²SCAN": {"on_each_member's_sign": {"agree": 4, "disagree": 0}, "on_each_pair's_order": {"agree": 5, "disagree": 0, "too_close_to_tell": 1}, "mean_difference": -1.98, "mean_absolute_difference_as_percent_of_the_mean_size": 3.2, "mean_absolute_difference_in_changes_between_members_as_percent_of_their_mean_size": 10.9}}}, {"quantity": "the guest's mean stiffness against being moved alone, as a change in per cent from that of the atom that it replaces", "methods_and_checks": ["Each value is from VASP's force constants in that method, our T-matrix for one defect, and phono3py's Boltzmann equation, with our own sum over the three lowest branches. HSE06 and PBEsol take part of their force constants from r²SCAN, so the three aren't independent. Scattering by free carriers is left out, and for dopants that give them the measured added resistivity is typically four times r²SCAN's. For other impurities r²SCAN's is typically off by a factor of 1.6, either way. Both missed our pass mark of 1.5."], "members": [{"member": "Al2O3", "r²SCAN": 80.0, "HSE06": 86.0, "PBEsol": 82.0}, {"member": "AlAs", "r²SCAN": 75.0, "HSE06": 74.0, "PBEsol": 78.0}, {"member": "AlP", "r²SCAN": 72.0, "HSE06": 73.0, "PBEsol": 76.0}, {"member": "AlN", "r²SCAN": 86.0, "HSE06": 92.0, "PBEsol": 90.0}], "agreement": {"margin": 2.0, "all methods": {"on_each_member's_sign": {"agree": 4, "disagree": 0}, "on_each_pair's_order": {"agree": 5, "disagree": 0, "too_close_to_tell": 1}}, "HSE06 against r²SCAN": {"on_each_member's_sign": {"agree": 4, "disagree": 0}, "on_each_pair's_order": {"agree": 5, "disagree": 0, "too_close_to_tell": 1}, "mean_difference": 3.0, "mean_absolute_difference_as_percent_of_the_mean_size": 4.5, "mean_absolute_difference_in_changes_between_members_as_percent_of_their_mean_size": 55.3}, "PBEsol against r²SCAN": {"on_each_member's_sign": {"agree": 4, "disagree": 0}, "on_each_pair's_order": {"agree": 5, "disagree": 0, "too_close_to_tell": 1}, "mean_difference": 3.25, "mean_absolute_difference_as_percent_of_the_mean_size": 4.2, "mean_absolute_difference_in_changes_between_members_as_percent_of_their_mean_size": 14.9}}}]}